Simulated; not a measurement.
{"formula": "AcRePO", "space_group": "P4/nmm", "property": "relaxed structure and formation energy", "method": {"name": "r²SCAN", "program": "our DFT code", "known_error": "On compounds other than oxides and halides in our tests, it missed measured formation enthalpies by 0.06 eV per atom and volumes by 1.6% on average."}, "notes": ["A learned potential took the relaxation's first steps, and DFT finished it. No distortion of lower symmetry was looked for, except any that an order of spins or orbitals brings, so the crystal may be unstable against one.", "The values with spin–orbit coupling rest on a further run, with no atom moved. All the others leave it out. In our tests on six compounds, our DFT code and VASP differed by 0.01 eV per atom on average in the coupling's effect on the formation energy.", "The hull is built from a list of measured and predicted phases of these elements, in the same method. Most of those were relaxed by a learned potential and then loosely by DFT, which in a few left the potential's cell as it was.", "In our tests the cohesive energies of 22 transition metals missed by 0.4 eV per atom on average, and a compound carries its elements' errors in proportion.", "The states at the Fermi level are averaged over about 0.1 eV.", "The formation energy is relative to fcc Ac, hcp Re, black P (measured enthalpies usually start from red P or else from white P, which lies higher) and O₂ molecules.", "Our list of phases has no other structure of this formula, so none was compared.", "Actinium has no stable isotope, so this crystal is radioactive."], "values": {"formation_energy_eV_per_atom": -1.918, "energy_above_hull_meV_per_atom": 17, "cohesive_energy_eV_per_atom": 6.24, "band_gap_eV": 0.0, "states_at_fermi_level_per_eV_per_atom": 0.33, "unenhanced_sommerfeld_coefficient_mJ_per_K2_per_mol_of_atoms": 0.78, "density_g_per_cm3": 10.14, "volume_Å3_per_atom": 18.83, "magnetic_order": "none", "formation_energy_with_spin_orbit_eV_per_atom": -1.905, "band_gap_with_spin_orbit_eV": 0.0, "states_at_fermi_level_with_spin_orbit_per_eV_per_atom": 0.35, "dimensions_of_bonding": 3, "is_polar": false, "nearest_neighbours_Å": {"Re–P": 2.41, "Ac–O": 2.43}, "neighbours": {"Ac": "4 O at 2.43 Å and 4 P at 3.46 Å [AcO₄P₄ square antiprism]", "Re": "4 P at 2.41 Å and 4 Re at 2.85 Å [ReP₄ tetrahedron]", "P": "4 Re at 2.41 Å and 4 Ac at 3.46 Å", "O": "4 Ac at 2.43 Å"}, "shortest_distances_of_other_pairs_Å": {"Ac–Re": 3.85, "Ac–Ac": 3.94}, "lowest_mixture_of_other_formulas": [{"formula": "Re2P", "space_group": "Pnma", "share_of_atoms": 0.375, "formation_energy_eV_per_atom": -0.307, "structure_is_from": "the Materials Project"}, {"formula": "Ac2O3", "space_group": "P-3m1", "share_of_atoms": 0.312, "formation_energy_eV_per_atom": -3.6, "structure_is_from": "the Materials Project"}, {"formula": "AcP", "space_group": "Fm-3m", "share_of_atoms": 0.219, "formation_energy_eV_per_atom": -1.75, "structure_is_by_analogy": true}, {"formula": "AcPO4", "space_group": "P2_1/c", "share_of_atoms": 0.094, "formation_energy_eV_per_atom": -3.333, "structure_is_by_analogy": true}], "energy_above_that_mixture_meV_per_atom": 17}, "structure": {"origin_choice": 2, "cell": {"a": 4.029, "c": 9.282}, "sites": [["Ac", "2c", 0.25, 0.25, 0.3536], ["Re", "2a", 0.75, 0.25, 0], ["P", "2c", 0.25, 0.25, 0.8572], ["O", "2b", 0.75, 0.25, 0.5]], "relaxed_in": "r²SCAN", "before_relaxation": {"source": "a calculated one from the Open Quantum Materials Database", "space_group": "P4/nmm", "origin_choice": 2, "cell": {"a": 4.044, "c": 9.199}, "sites": [["Ac", "2c", 0.25, 0.25, 0.3532], ["Re", "2a", 0.75, 0.25, 0], ["P", "2c", 0.25, 0.25, 0.8554], ["O", "2b", 0.75, 0.25, 0.5]]}}, "notes_on_the_results": {"notes": ["Through its 4 P and 4 O, Ac shares faces with 4 Ac, edges with 4 Ac and 4 Re, and corners with 4 Ac and 8 Re. Through its 4 P, Re shares edges with 4 Ac and 4 Re, and corners with 8 Ac and 4 Re (Re–P–Re 113°).", "No lower state came from starting with parallel or opposed spins."]}, "run_times": {"relaxation_and_ground_state": ["The learned potential PET-MAD, first guess at the structure, which DFT may not use (8 atoms): 11 s on 4 vCPUs (Intel Xeon).", "Our DFT code, r²SCAN single point, 9 runs: from 12 s (8 atoms, 216 k-points, light settings) to 2.1 min (8 atoms, 216 k-points, spin-polarised, light settings) on 4 vCPUs (Intel Xeon), summing to 7.3 min.", "Our DFT code, r²SCAN single point, 2 runs (16 atoms, spin-polarised, light settings): 37 s (100 k-points) and 44 s (108 k-points) on 16 vCPUs.", "Our DFT code, r²SCAN relaxation (8 atoms, 256 k-points, 7 steps): 2.1 min on 4 vCPUs (Intel Xeon).", "Our DFT code, r²SCAN relaxation (8 atoms, 576 k-points, 7 steps): 41 s on 16 vCPUs (Intel Xeon).", "Our DFT code, r²SCAN single point with band energies (8 atoms, 294 k-points, bands at 148 k-points): 60 s on 4 vCPUs (Intel Xeon).", "Our DFT code, r²SCAN single point with density of states (8 atoms, 128 k-points, 1,024-point k-mesh for the density of states): 24 s on 4 vCPUs (Intel Xeon).", "Our DFT code, r²SCAN+SOC single point with density of states (8 atoms, 128 k-points, 1,024-point k-mesh for the density of states): 77 s on 16 vCPUs (Intel Xeon).", "Together these used 97 vCPU-minutes."]}}